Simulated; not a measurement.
{"formula": "LiAg2BrCl2", "space_group": "Cmc2_1", "property": "refractive index and optical absorption", "method": {"name": "r²SCAN+rVV10 by independent particles, moved to HSE06's gap, without excitons, local fields, phonons or spin–orbit coupling", "program": "dft", "known_error": "In our tests on 54 crystals with direct gaps over 1.2 eV, it missed the refractive index measured below the gap by 3% on average, while Abbe numbers were about a quarter too high, and absorption near the edge was often only half the measured."}, "notes": ["The onsets share the error of HSE06's gap. In our tests on 80 compounds of Cu or Ag, HSE06 missed the measured gap by 0.35 eV on average, and was usually too narrow.", "The remaining notes are on the crystal's structure and ground state.", "r²SCAN+rVV10 puts Cu's and Ag's filled d levels too high, so such a compound's gap is typically 1 to 2 eV too narrow, and can close."], "caution": "Some of these results are doubtful; see the notes after them.", "values": {"refractive_index_at_long_wavelengths": 1.88, "electronic_permittivity": 3.53, "refractive_index_at_589_nm": 1.93, "refractive_index_at_589_nm_by_polarisation": {"along a": 1.89, "along b": 1.92, "along c": 1.97}, "birefringence_at_long_wavelengths": 0.061, "birefringence_at_589_nm": 0.071, "abbe_number": 25, "onset_of_direct_absorption_at_1_per_μm_eV": 3.65, "onset_above_band_gap_eV": 0.37, "onset_of_direct_absorption_at_10_per_μm_eV": 4.72, "direct_absorption_at_589_nm_per_μm": 0, "efficiency_of_an_ideal_solar_cell_0.5_μm_thick_by_direct_absorption_percent": 1.0}, "structure": {"cell": {"a": 11.269, "b": 7.212, "c": 7.004}, "sites": [["Li", "4a", 0, 0.2091, 0], ["Ag", "8b", 0.1361, 0.3023, 0.4356], ["Br", "4a", 0, 0.101, 0.6646], ["Cl", "8b", 0.169, 0.3651, 0.085]], "relaxed_in": "r²SCAN+rVV10", "starting_structure": "a calculated one from the Alexandria database"}, "ground_state": {"method": "r²SCAN+rVV10", "program": "dft", "energy_above_hull_meV_per_atom": 82, "magnetic_order": "none"}, "notes_on_the_results": {"notes": ["Every transition is moved up by 0.97 eV, which makes the least direct gap 3.34 eV, as in HSE06. The band gap in HSE06 is 3.28 eV, and without phonons nothing is absorbed between the two.", "The transition across r²SCAN+rVV10's least direct gap, at Γ, is forbidden or nearly so: its Kane energy 2|p|²/m is under 0.01 eV. The first transition at that point whose mean Kane energy is 1 eV or more lies 0.79 eV higher.", "Direct absorption that is under 1 per μm, but can still matter in a thick piece, begins at the least direct gap of 3.34 eV.", "Some polarisation reaches 1 per μm at 3.42 eV, and at 3.75 eV all of them do, a spread of 0.33 eV. By axis, it is first reached at 3.67 eV along a, 3.75 eV along b and 3.42 eV along c.", "Up to 10 eV, the mean ε₂, smoothed by 0.1 eV, has peaks of 2.2 at 5.7 eV and 4.3 at 9.4 eV.", "Spin–orbit coupling, which is left out, narrows the band gap by 0.06 eV, and may move the onsets by as much.", "The remaining notes are on the crystal's structure and ground state.", "The crystal's relaxation moved far from the starting structure."]}, "run_times": {"this_property": ["HSE06 single point with band energies (12 atoms, 36 k-points, bands at 4 k-points): 35 s on 16 vCPUs (Intel Xeon).", "r²SCAN+rVV10 single point with independent-particle optics (12 atoms, 60 k-points, 30-point k-mesh for the optics, 115 bands, k·p interpolation between the k-points): 66 s on 4 vCPUs (Intel Xeon).", "r²SCAN+rVV10 single point with independent-particle optics (12 atoms, 60 k-points, 1 k-point for the optics, 21 empty bands): 39 s on 4 vCPUs (Intel Xeon).", "Together these used 16 vCPU-minutes."]}}